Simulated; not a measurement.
{"formula": "AlHS", "space_group": "Pnnm", "property": "electric field gradients and quadrupole couplings", "method": {"name": "r²SCAN+rVV10", "program": "dft", "known_error": "In our tests on 74 crystals, 83 quadrupole couplings of various elements lay typically 10% from the measured ones, and within 25% four times in five, though small ones can be far off."}, "notes": ["The gradients are for atoms at rest. Vzz is the tensor's principal value of largest size. A coupling is the size of eQVzz/h, for the isotope's tabulated quadrupole moment Q (Stone, IAEA, INDC(NDS)-0833, 2021).", "Our tests had no ²H.", "The remaining notes are on the crystal's structure and ground state.", "The gap in r²SCAN+rVV10 is typically 20 to 30% too narrow, by our tests."], "values": {"sites": {"Al": {"Vzz_1e21_V_per_m2": -4.61, "asymmetry": 0.11, "Vzz_axis": "towards a neighbouring H", "isotope": "27Al", "quadrupole_coupling_size_MHz": 16.3, "highest_NQR_line_MHz": 4.89}, "H": {"Vzz_1e21_V_per_m2": 1.04, "asymmetry": 0.04, "isotope": "2H", "quadrupole_coupling_size_MHz": 0.072, "highest_NQR_line_MHz": 0.055}, "S": {"Vzz_1e21_V_per_m2": -6.32, "asymmetry": 0.07, "isotope": "33S", "quadrupole_coupling_size_MHz": 10.6, "highest_NQR_line_MHz": 5.31}}}, "structure": {"cell": {"a": 4.807, "b": 11.689, "c": 3.635}, "sites": [["Al", "4g", 0.031, 0.1602, 0], ["H", "4g", 0.2423, 0.0576, 0], ["S", "4g", 0.2409, 0.3382, 0]], "relaxed_in": "r²SCAN+rVV10", "starting_structure": "a calculated one, made by putting other elements into a structure from the Materials Project or the Crystallography Open Database and relaxing it with the learned potential PET-OMat"}, "ground_state": {"method": "r²SCAN+rVV10", "program": "dft", "energy_above_hull_meV_per_atom": 41, "magnetic_order": "none"}, "notes_on_the_results": {"notes": ["Among the atoms of Al, Vzz lies along 2 different directions.", "By Löwdin's projections, Al's p orbital along the axis of Vzz holds 0.67 electrons, and the two across it 0.46 each on average. These counts move charge from anions to cations, so they compare only between sites with like neighbours, and to about 0.03 electron. In our tests such counts followed large changes of a gradient, but not always those of about 10%."]}, "run_times": {"this_property": ["r²SCAN+rVV10 single point with electric field gradients (12 atoms, 210 k-points): 11 s on 4 vCPUs (Intel Xeon).", "r²SCAN+rVV10 single point (12 atoms, 210 k-points): 13 s on 4 vCPUs (Intel Xeon).", "Together these used 96 vCPU-seconds."]}}